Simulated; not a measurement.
{"material": "amorphous Si₀.₆Sr₀.₄O₀.₉₇N₀.₄₂ on InGaSb₂", "family": "amorphous insulators on silicon, germanium and other cubic channels", "design": {"channel": "InGaSb2", "host": "Si", "guest": "Sr", "share": 0.4, "nitrogen": 0.3}, "what": "one cell of amorphous Si₀.₆Sr₀.₄O₀.₉₇N₀.₄₂", "formula": "Sr19N20O47Si29", "method": "Quenched from the melt with the learned potential PET-MAD, which also gave the vibrations, and relaxed with its cell in r²SCAN (our DFT code). The gap with vibrations is from one snapshot, so its difference from the gap at rest is noisy. A gap is at Γ. It passes over one filled level for every 20 anions, and up to as many empty ones that are spread over fewer than ten atoms. The optical permittivity is from r²SCAN in VASP.", "check_against_measurements": {"summary": "This method failed its check, against internal photoemission from one group on 12 channels and photoemission from seven groups on silicon. Between channels, a change in the insulator's conduction edge over the channel's valence edge was 0.68 eV off (root mean square), where 0.5 was allowed and predicting no change gives 0.70. A change of insulator was 0.69 eV off for electrons, against 0.64, and 0.87 for holes, against 0.92. Without silica, both were about twice as far off as predicting no change. Against internal photoemission, the conduction edges of insulators other than silica lay 0.5 eV too low on silicon, on average, and 0.5 eV too high on germanium. Barriers for holes were 0.7 eV too high on average, and Al₂O₃'s and HfO₂'s on silicon 0.9 to 2.3 eV too high. Nine of the alloy channels weren't compared, SiGe among them. The channel's gap, which the barrier for electrons subtracts, is unchecked, as are the density, the permittivity and the bonds.", "properties": {}}, "caveats": ["By our own rule, a cell is partly crystallised if its cations' strongest Bragg peak is over half a perfect crystal's. Glassy ones have 0.15 to 0.4 of it, and some lie between.", "The hybrid's gaps of these glasses can miss those of real films by about 2 eV either way. Silica's is 9.9 eV against a measured 8.9 (Afanas'ev and Stesmans, 2000)."], "quench_ps": 13.8, "partly_crystallised": false, "density_g_cm3": 3.219, "optical_permittivity_zz": 2.75, "gap_ev": {"r2scan": 3.698, "hse06": 4.558, "dielectric_dependent_pbe0": 6.247, "dielectric_dependent_pbe0_with_vibrations": 6.074}, "cations": {"Si": {"anions_around": 3.966, "median_bond_angstrom": 1.678}, "Sr": {"anions_around": 6.105, "median_bond_angstrom": 2.591}}, "largest_force_left_ev_angstrom": 0.039, "structure_from_learned_potential": {"lattice_angstrom": [[12.26, 0.0, 0.0], [0.0, 12.26, 0.0], [0.0, 0.0, 12.26]], "sites_fractional": [["N", 0.73, 0.2687, 0.0599], ["Sr", 0.9727, 0.0129, 0.9805], ["Sr", 0.8324, 0.4857, 0.7277], ["O", 0.2378, 0.3414, 0.2589], ["Sr", 0.0591, 0.9943, 0.3574], ["N", 0.5656, 0.2384, 0.4618], ["Sr", 0.4961, 0.8475, 0.5463], ["Si", 0.9356, 0.406, 0.2722], ["O", 0.8995, 0.6504, 0.8076], ["N", 0.8352, 0.3247, 0.2192], ["N", 0.7304, 0.0643, 0.5133], ["O", 0.8618, 0.9099, 0.6052], ["O", 0.1953, 0.5352, 0.6253], ["O", 0.9603, 0.4878, 0.9439], ["N", 0.9661, 0.2792, 0.0391], ["Sr", 0.052, 0.2412, 0.6118], ["Sr", 0.4644, 0.318, 0.2686], ["O", 0.8715, 0.1017, 0.1322], ["O", 0.1516, 0.8303, 0.6424], ["Sr", 0.0917, 0.6927, 0.1627], ["Si", 0.7234, 0.3768, 0.1498], ["Si", 0.1715, 0.9474, 0.5882], ["Si", 0.8409, 0.7679, 0.0506], ["Sr", 0.2591, 0.4872, 0.4168], ["Si", 0.786, 0.1597, 0.6055], ["O", 0.5034, 0.0421, 0.552], ["Si", 0.7235, 0.6972, 0.4784], ["Si", 0.3395, 0.0021, 0.7488], ["Si", 0.0022, 0.4193, 0.0479], ["O", 0.5861, 0.1112, 0.1357], ["N", 0.399, 0.8802, 0.7415], ["O", 0.3689, 0.3283, 0.4422], ["O", 0.2162, 0.544, 0.2026], ["O", 0.1065, 0.6241, 0.8785], ["N", 0.5363, 0.8015, 0.9091], ["Si", 0.9785, 0.6227, 0.9103], ["O", 0.8214, 0.8916, 0.0059], ["O", 0.0187, 0.4313, 0.692], ["O", 0.6928, 0.5036, 0.8648], ["Sr", 0.1335, 0.8104, 0.8366], ["N", 0.2435, 0.0374, 0.663], ["Si", 0.8955, 0.5851, 0.4566], ["N", 0.7308, 0.6973, 0.9958], ["O", 0.1826, 0.2542, 0.7697], ["Si", 0.62, 0.1887, 0.0345], ["N", 0.8879, 0.4818, 0.3706], ["N", 0.956, 0.7064, 0.0163], ["O", 0.2166, 0.9495, 0.4649], ["Sr", 0.3266, 0.1369, 0.505], ["Si", 0.3948, 0.3098, 0.0255], ["Si", 0.5943, 0.7391, 0.0145], ["Si", 0.1437, 0.249, 0.2891], ["N", 0.8422, 0.6999, 0.3945], ["O", 0.3459, 0.6844, 0.8299], ["O", 0.8366, 0.2736, 0.5665], ["Sr", 0.3981, 0.6249, 0.1519], ["O", 0.5321, 0.4552, 0.5068], ["Si", 0.8859, 0.8065, 0.3167], ["Si", 0.2488, 0.1207, 0.0898], ["O", 0.0316, 0.3171, 0.2931], ["O", 0.1047, 0.3926, 0.4989], ["Sr", 0.6923, 0.6266, 0.232], ["Sr", 0.1929, 0.4575, 0.8161], ["N", 0.6208, 0.6356, 0.415], ["O", 0.4411, 0.5357, 0.3262], ["Si", 0.5023, 0.5734, 0.4388], ["Si", 0.9456, 0.9873, 0.6703], ["O", 0.1606, 0.1727, 0.3918], ["O", 0.0061, 0.5866, 0.5303], ["O", 0.3368, 0.3043, 0.9048], ["O", 0.6228, 0.1167, 0.9257], ["O", 0.661, 0.1793, 0.6575], ["Sr", 0.5288, 0.2387, 0.7971], ["O", 0.1246, 0.895, 0.0235], ["Si", 0.7771, 0.9289, 0.4962], ["O", 0.2935, 0.998, 0.1084], ["Sr", 0.2907, 0.6948, 0.6441], ["O", 0.4172, 0.6491, 0.508], ["O", 0.0457, 0.013, 0.5842], ["Sr", 0.7266, 0.9738, 0.1871], ["O", 0.5249, 0.2876, 0.0103], ["O", 0.9691, 0.9379, 0.789], ["O", 0.8267, 0.7813, 0.1894], ["Sr", 0.7841, 0.8088, 0.8022], ["N", 0.8369, 0.9245, 0.3693], ["Si", 0.1017, 0.2456, 0.0526], ["O", 0.3239, 0.8639, 0.947], ["N", 0.142, 0.1703, 0.1688], ["Si", 0.6875, 0.5607, 0.9789], ["N", 0.1406, 0.383, 0.0533], ["Si", 0.6016, 0.1276, 0.5364], ["O", 0.0145, 0.8117, 0.2941], ["O", 0.7905, 0.5912, 0.5502], ["O", 0.6328, 0.4082, 0.2377], ["O", 0.5782, 0.7954, 0.1325], ["O", 0.8824, 0.1062, 0.6845], ["Si", 0.0786, 0.4859, 0.587], ["Si", 0.2602, 0.1965, 0.8564], ["Si", 0.4762, 0.3311, 0.5213], ["Si", 0.4094, 0.7961, 0.8547], ["O", 0.5635, 0.6015, 0.0279], ["Si", 0.8551, 0.2294, 0.1145], ["N", 0.3613, 0.0997, 0.8423], ["N", 0.1785, 0.1579, 0.9707], ["Sr", 0.4867, 0.99, 0.9971], ["O", 0.2712, 0.78, 0.1405], ["O", 0.3579, 0.1972, 0.0963], ["O", 0.4392, 0.298, 0.6413], ["Sr", 0.7193, 0.3778, 0.4312], ["Si", 0.2382, 0.4268, 0.1492], ["O", 0.7443, 0.4908, 0.0802], ["N", 0.3651, 0.4194, 0.0977], ["Si", 0.2494, 0.8776, 0.0585], ["N", 0.6919, 0.8218, 0.5287], ["O", 0.9755, 0.4806, 0.1633]]}, "structure_after_r2scan": {"lattice_angstrom": [[12.872, 0.126, -0.104], [0.126, 11.685, -0.055], [-0.104, -0.055, 12.045]], "sites_fractional": [["N", 0.7348, 0.2477, 0.076], ["Sr", 0.9602, 0.9649, 0.9855], ["Sr", 0.8569, 0.447, 0.746], ["O", 0.2354, 0.3518, 0.2514], ["Sr", 0.9982, 0.0085, 0.3483], ["N", 0.562, 0.2265, 0.469], ["Sr", 0.5315, 0.8146, 0.5897], ["Si", 0.9434, 0.3946, 0.2876], ["O", 0.9223, 0.6405, 0.8077], ["N", 0.8489, 0.3142, 0.2253], ["N", 0.7326, 0.0729, 0.5184], ["O", 0.9065, 0.9506, 0.5504], ["O", 0.1373, 0.5983, 0.7075], ["O", 0.9357, 0.4887, 0.9642], ["N", 0.9716, 0.2702, 0.0437], ["Sr", 0.1449, 0.2652, 0.5909], ["Sr", 0.4928, 0.2972, 0.27], ["O", 0.889, 0.0831, 0.1441], ["O", 0.1527, 0.8517, 0.6416], ["Sr", 0.088, 0.7061, 0.1501], ["Si", 0.7351, 0.365, 0.1658], ["Si", 0.1574, 0.9721, 0.5799], ["Si", 0.8083, 0.7652, 0.0451], ["Sr", 0.2893, 0.5006, 0.3902], ["Si", 0.7582, 0.1558, 0.6376], ["O", 0.5182, 0.0051, 0.5247], ["Si", 0.7365, 0.6969, 0.4939], ["Si", 0.3306, 0.9963, 0.7253], ["Si", 0.9974, 0.4182, 0.0608], ["O", 0.5744, 0.1146, 0.1439], ["N", 0.3789, 0.8631, 0.7259], ["O", 0.3778, 0.3205, 0.4349], ["O", 0.2168, 0.5617, 0.2011], ["O", 0.0957, 0.618, 0.9463], ["N", 0.5314, 0.7767, 0.868], ["Si", 0.97, 0.623, 0.932], ["O", 0.7808, 0.8951, 0.0045], ["O", 0.0197, 0.4162, 0.6584], ["O", 0.6961, 0.4575, 0.8686], ["Sr", 0.0958, 0.7771, 0.8065], ["N", 0.265, 0.0484, 0.6167], ["Si", 0.8976, 0.5778, 0.4673], ["N", 0.7189, 0.6804, 0.9747], ["O", 0.2171, 0.2867, 0.7695], ["Si", 0.613, 0.196, 0.0451], ["N", 0.901, 0.4536, 0.4015], ["N", 0.931, 0.7322, 0.0153], ["O", 0.1471, 0.9623, 0.4482], ["Sr", 0.3503, 0.0944, 0.4479], ["Si", 0.4024, 0.318, 0.0311], ["Si", 0.5849, 0.7197, 0.9825], ["Si", 0.1564, 0.2491, 0.2849], ["N", 0.835, 0.6862, 0.393], ["O", 0.3421, 0.6554, 0.8133], ["O", 0.7731, 0.2916, 0.6339], ["Sr", 0.3905, 0.645, 0.1294], ["O", 0.5371, 0.4533, 0.4813], ["Si", 0.858, 0.7962, 0.3045], ["Si", 0.2588, 0.1271, 0.082], ["O", 0.04, 0.302, 0.3016], ["O", 0.1737, 0.4778, 0.5308], ["Sr", 0.6498, 0.6256, 0.234], ["Sr", 0.2287, 0.4884, 0.854], ["N", 0.6199, 0.6617, 0.4425], ["O", 0.4716, 0.5688, 0.3049], ["Si", 0.5112, 0.5855, 0.435], ["Si", 0.9458, 0.003, 0.67], ["O", 0.1897, 0.1883, 0.3956], ["O", 0.0014, 0.6107, 0.5377], ["O", 0.3749, 0.2945, 0.9013], ["O", 0.5993, 0.1387, 0.9261], ["O", 0.6338, 0.1393, 0.6753], ["Sr", 0.5657, 0.2997, 0.7977], ["O", 0.1382, 0.89, 0.9872], ["Si", 0.7857, 0.9357, 0.4962], ["O", 0.3031, 0.9976, 0.0846], ["Sr", 0.2758, 0.696, 0.6215], ["O", 0.4164, 0.6451, 0.5032], ["O", 0.0572, 0.0573, 0.6361], ["Sr", 0.7177, 0.9828, 0.1814], ["O", 0.5304, 0.3128, 0.0489], ["O", 0.9482, 0.9176, 0.7751], ["O", 0.7884, 0.7661, 0.184], ["Sr", 0.7922, 0.7907, 0.783], ["N", 0.802, 0.9167, 0.3576], ["Si", 0.1065, 0.245, 0.0474], ["O", 0.3425, 0.8305, 0.9518], ["N", 0.1536, 0.1663, 0.164], ["Si", 0.6846, 0.5354, 0.9759], ["N", 0.13, 0.3919, 0.0547], ["Si", 0.5993, 0.1075, 0.5378], ["O", 0.9754, 0.8184, 0.2689], ["O", 0.7962, 0.5807, 0.56], ["O", 0.6519, 0.396, 0.2591], ["O", 0.5561, 0.7821, 0.0994], ["O", 0.8575, 0.1006, 0.7066], ["Si", 0.081, 0.5237, 0.6106], ["Si", 0.2799, 0.2046, 0.8518], ["Si", 0.4782, 0.3308, 0.5197], ["Si", 0.4011, 0.7742, 0.8372], ["O", 0.5614, 0.5766, 0.006], ["Si", 0.8661, 0.2154, 0.1182], ["N", 0.3484, 0.0816, 0.8331], ["N", 0.1961, 0.1763, 0.9638], ["Sr", 0.4839, 0.9851, 0.9719], ["O", 0.2577, 0.7903, 0.1431], ["O", 0.3645, 0.2032, 0.1033], ["O", 0.4551, 0.334, 0.6478], ["Sr", 0.7223, 0.3737, 0.4557], ["Si", 0.2311, 0.4394, 0.1418], ["O", 0.7377, 0.4834, 0.0917], ["N", 0.3466, 0.4363, 0.0789], ["Si", 0.2527, 0.8737, 0.0399], ["N", 0.733, 0.8223, 0.5682], ["O", 0.9765, 0.4798, 0.1819]]}, "run_times": ["r²SCAN and HSE06 on the channel's crystal in our DFT code (8 atoms): 296 s on 16 vCPUs (Intel Xeon).", "melt, quench and vibrations of the glass with PET-MAD, 6 runs (115 atoms): 3,086 to 3,284 s each on 4 vCPUs (AMD EPYC).", "r²SCAN relaxation of the glass in our DFT code, 6 runs (115 atoms): 226 to 850 s each on 16 vCPUs (AMD EPYC, Intel Xeon).", "levels of the glass in our DFT code, once with HSE06 and twice with dielectric-dependent PBE0, 6 runs (115 atoms): 249 to 459 s each on 16 vCPUs (AMD EPYC, Intel Xeon).", "melt and quench of the insulator on the channel with PET-MAD, 10 runs (285 atoms): 802 to 4,012 s each on 16 vCPUs (AMD EPYC, Intel Xeon).", "r²SCAN relaxation of the stack in our DFT code, 10 runs (285 atoms): 461 to 1,709 s each on 16 vCPUs (AMD EPYC, Intel Xeon)."]}